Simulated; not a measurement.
{"formula": "(C4H6O2N2)(C4H4O4)", "space_group": "P-1", "property": "spin–orbit splittings at the band edges", "method": {"name": "r²SCAN with spin–orbit coupling", "program": "dft", "known_error": "In our tests on 11 semiconductors with no atom heavier than tellurium, r²SCAN's split-off energies were typically 5% under the measured ones (in Carrier and Wei, arXiv:cond-mat/0403409), while its gaps are usually too narrow, and its spin splittings have had only one test against measurement (Sakano et al., arXiv:1205.3005)."}, "notes": ["The bands, and so the gap, were made self-consistent with spin–orbit coupling, with no atom moved.", "The crystal has an inversion, which with time reversal keeps every level twofold, so no band's spins are split.", "Coordinates of k are in the reciprocal axes of the conventional cell.", "The remaining notes are on the crystal's structure and ground state.", "In a crystal of molecules, the gap in r²SCAN+rVV10 was typically 35 to 45% narrower than by G₀W₀ in our tests."], "structure": {"cell": {"a": 5.821, "b": 6.535, "c": 7.252, "alpha": 110, "beta": 91.13, "gamma": 117.64}, "sites": [["C", "2i", 0.0101, 0.4158, 0.1595], ["C", "2i", 0.1332, 0.3585, 0.9836], ["C", "2i", 0.3409, 0.1524, 0.3994], ["C", "2i", 0.4284, 0.0568, 0.5273], ["H", "2i", 0.1381, 0.7648, 0.8395], ["H", "2i", 0.1617, 0.5084, 0.2966], ["H", "2i", 0.1818, 0.3793, 0.7151], ["H", "2i", 0.3292, 0.1707, 0.1376], ["H", "2i", 0.3707, 0.0877, 0.6716], ["O", "2i", 0.2215, 0.2673, 0.4591], ["O", "2i", 0.2482, 0.2353, 0.9718], ["O", "2i", 0.4015, 0.1068, 0.2217], ["N", "2i", 0.1101, 0.434, 0.84]], "relaxed_in": "r²SCAN+rVV10", "starting_structure": "a measured one from the Crystallography Open Database"}, "values": {"r²SCAN_gap_without_the_coupling_eV": 2.86, "r²SCAN_gap_with_the_coupling_eV": 2.86, "valence_top_at": "zone-boundary point k = (0.5, −0.5, 0)", "conduction_bottom_at": "zone-boundary point k = (0.5, −0.5, 0)", "valence_spin_splitting_meV": 0, "valence_spin_splitting_coefficient_α_eV_Å": 0, "conduction_spin_splitting_meV": 0, "conduction_spin_splitting_coefficient_α_eV_Å": 0}, "ground_state": {"method": "r²SCAN+rVV10", "program": "dft", "energy_above_hull_meV_per_atom": 178, "magnetic_order": "none"}, "notes_on_the_results": {"notes": ["Without the coupling, neither edge is a threefold level that lies clear of the other bands, so no split-off energy is given.", "The remaining notes are on the crystal's structure and ground state.", "Its volume ends 5% smaller than in the measured structure from which it began. The calculation leaves out thermal and zero-point expansion."]}, "run_times": {"this_property": ["r²SCAN single point (26 atoms, 48 k-points): 7 s on 4 vCPUs (AMD EPYC).", "r²SCAN single point (26 atoms, 192 k-points): 12 s on 16 vCPUs (AMD EPYC).", "r²SCAN single point with band energies, 2 runs (26 atoms, 48 k-points): 7 s (bands at 37 k-points) and 10 s (bands at 175 k-points) on 16 vCPUs (AMD EPYC).", "r²SCAN+SOC single point with band energies (26 atoms, 48 k-points, with a search for the band edges over many further k-points): 13 s on 16 vCPUs (AMD EPYC).", "Together these used 12 vCPU-minutes."]}}